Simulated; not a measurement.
{"formula": "Cs3In2Br9", "space_group": "P6_3/mmc", "property": "band gap under pressure", "method": {"name": "r²SCAN+rVV10, from cells of slightly less and more volume with the shape and atoms relaxed, at 0 K", "program": "dft", "known_error": "In our tests of r²SCAN on nine mostly stiff crystals without moments, the gap's dE/d ln V was on average 1.0 eV from the measured one and its dE/dP 7 meV per GPa, though a soft crystal's error per GPa can be many times that."}, "notes": ["The remaining notes are on the crystal's structure and ground state.", "The gap of a halide in r²SCAN+rVV10 is typically 25 to 35% too narrow, by our tests."], "values": {"gap_slope_with_pressure_meV_per_GPa": -112, "gap_slope_with_log_volume_eV": 1.72, "least_direct_gap_slope_with_log_volume_eV": 1.72, "hydrostatic_bulk_modulus_GPa": 15.4}, "structure": {"cell": {"a": 7.658, "c": 19.155}, "sites": [["Cs", "2b", 0, 0, 0.25], ["Cs", "4f", "1/3", "2/3", 0.0768], ["In", "4f", "1/3", "2/3", 0.6528], ["Br", "6h", 0.5073, 0.0146, 0.25], ["Br", "12k", 0.1645, 0.329, 0.5853]], "relaxed_in": "r²SCAN+rVV10", "starting_structure": "a calculated one from the Materials Cloud three-dimensional crystals database, as copied in the data set Massive Atomic Diversity"}, "ground_state": {"method": "r²SCAN+rVV10", "program": "dft", "energy_above_hull_meV_per_atom": 0, "band_gap_eV": 2.72, "magnetic_order": "none"}, "notes_on_the_results": {"notes": ["With 2% less and more volume (steps of 0.02 in ln V), and the shape and atoms relaxed, the pressure changes by +0.33 and −0.29 GPa, which is a bulk modulus of 15.4 GPa. Each 1% of volume changes a by 0.32% and c by 0.37%.", "The r²SCAN+rVV10 gap changes by −35 meV when squeezed and by +34 meV when stretched, so dE/d ln V is 1.72 eV and dE/dP is −112.0 meV per GPa.", "The gap stays direct, so the least direct gap has nearly the same slope."]}, "run_times": {"this_property": ["r²SCAN+rVV10 relaxation in a fixed cell, 5 runs (28 atoms, 50 k-points): from 10 s (1 step) to 30 s (5 steps) on 16 vCPUs (AMD EPYC), summing to 93 s.", "r²SCAN+rVV10 single point with band energies, 3 runs (28 atoms, 18 k-points, bands at 12 k-points): 13 to 15 s each on 16 vCPUs (AMD EPYC), summing to 42 s.", "Together these used 36 vCPU-minutes."]}}